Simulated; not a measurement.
{"formula": "Yb", "space_group": "Fm-3m", "property": "relaxed structure and ground state", "method": {"name": "PBE", "program": "dft", "in_general": "The crystal is relaxed with density functional theory in a plane-wave PAW code, using PBE, a GGA functional, with spin. DFT starts from a learned potential's guess (PET-MAD or PET-OMat) where that lies near the starting structure, and from the starting structure too where the guess goes far. A few collinear magnetic orders are tried wherever a moment survives, and the relaxation keeps the starting symmetry unless such an order lowers it. All this is at 0 K, for perfectly ordered crystals, without zero-point energy, spin–orbit coupling, a Hubbard U or long-range dispersion forces."}, "notes": ["Yb's 4f electrons are in the valence. Functionals often place such levels poorly, and we haven't tested PBE on them."], "structure": {"cell": {"a": 5.224}, "sites": [["Yb", "4a", 0, 0, 0]], "relaxed_in": "PBE", "starting_structure": "a measured one from the Crystallography Open Database", "before_relaxation": {"space_group": "Fm-3m", "cell": {"a": 5.486}, "sites": [["Yb", "4a", 0, 0, 0]]}}, "values": {"volume_Å3_per_atom": 35.64, "density_g_per_cm3": 8.06, "formation_energy_eV_per_atom": 0.0, "band_gap_eV": 0.0, "magnetic_order": "none"}, "measured": ["Measured at an unlisted temperature: a = 5.486 Å (Spedding et al., Acta Crystallographica, 1956; COD 9010997). The relaxed volume is 13.7% smaller."], "notes_on_the_results": {"notes": ["Relaxed Yb: space group Fm-3m, 1 atom in the primitive cell, 35.64 Å³ per atom, 8.06 g/cm³", "Neighbours: Yb has 12 Yb at 3.69 Å [cuboctahedron].", "Formation energy: 0.000 eV per atom, from fcc Yb (space group Fm-3m).", "Magnetism: no moments. No lower state came from starting with parallel spins.", "Band gap (PBE): none, or under 0.05 eV, as the valence and conduction bands touch or nearly do. They are at most 0.03 eV apart, and the search goes no further. The density of states at the Fermi level, averaged over about 0.1 eV, is 0.81 per eV per atom."]}, "run_times": {"this_calculation": ["PBE single point, 3 runs (1 atom): from 1 s (12×12×12 k-mesh, light settings) to 4 s (12×12×12 k-mesh, spin-polarised, light settings) on 4 vCPUs (AMD EPYC), summing to 7 s.", "PBE relaxation, 3 runs (1 atom): from 5 s (7×7×7 k-mesh, 9 steps) to 8 s (18×18×18 k-mesh, 4 steps) on 4 vCPUs (AMD EPYC), summing to 21 s.", "PBE single point with band energies (1 atom, 11×11×11 k-mesh, bands at 201 k-points): 2 s on 4 vCPUs (AMD EPYC).", "Together these used 2.0 vCPU-minutes."]}}